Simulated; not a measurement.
{"formula": "InSe", "space_group": "P6_3/mmc", "property": "band gap's change with temperature", "method": {"name": "the non-adiabatic theory of Allen, Heine and Cardona, with r²SCAN's electrons and harmonic phonons from displaced atoms in a supercell", "program": "VASP 6.6.1, with our DFT code for the Born charges, the electronic permittivity and the expansion's effect on the gap; UPET 0.3.1 for the learned potentials; phonopy 4.13.0 to test the phonons; and our own scripts for the force constants, the longest polar waves, Fröhlich's estimate and the expansion", "known_error": "In our tests on tetrahedral group IV, III–V and II–VI semiconductors, 12 slopes near 300 K were typically 12% off measurement, mostly too gentle, and 15 zero-point shifts 40% off (most against the values in Miglio et al., arXiv:2011.12765), mostly too large in size, but other crystals may err far more: in LiH the method missed nearly all of the gap's measured fall from 0 to 300 K."}, "notes": ["Each shift, and each change of the cell, is from the static crystal, whose atoms are at rest. A band edge's shift is positive upward in energy. The edges' wave vectors are the ground state's, and a real or warm crystal may order its valleys otherwise. Excitons, spin–orbit coupling and the phonons' anharmonicity are left out.", "The thermal expansion is by the quasi-harmonic approximation to first order, in the learned potential PET-OMAD, on a structure that the potential relaxed and DFT didn't. Its strains are put on the cell that is given, and DFT gives their effect on the gap.", "That expansion may be far off, as the learned potential that gives it has no dispersion, which layers, chains and molecules need.", "The phonons were calculated in one supercell, of 128 atoms and with one wave vector for its electrons, and interpolated to a mesh of 24×24×6, with a correction for longer polar waves.", "The vibrations are calculated without rVV10, in the cell that was relaxed with it.", "In our tests on layered HfS₂ and MoSe₂, the gap's fall from 0 to 300 K at a fixed lattice was a fifth and a half of the measured one (PMC9502516 and PMC8978178), and the expansion made both misses larger.", "Fröhlich's binding, αħω, is what the field of the polar phonons alone would give a carrier at its band edge, and is only for comparison. Its mass is the square of the mean of √m over directions and over the edge's bands, a polar phonon's energy from the edge."], "caution": "Some of these results are doubtful; see the notes after them.", "values": {"slope_at_300_K_meV_per_K": null, "zero_point_shift_meV": null, "shift_at_300_K_meV": null, "change_from_0_to_300_K_meV": null, "band_gap_at_300_K_in_r²SCAN+rVV10_eV": null, "by_vibrations_at_a_fixed_lattice": {"slope_at_300_K_meV_per_K": -0.35, "zero_point_shift_meV": -46, "shift_at_300_K_meV": -128}, "valence_edge_at_a_fixed_lattice": {"at": "Γ", "slope_at_300_K_meV_per_K": 0.08, "zero_point_shift_meV": 21, "shift_at_300_K_meV": 38}, "conduction_edge_at_a_fixed_lattice": {"at": "Γ", "slope_at_300_K_meV_per_K": -0.26, "zero_point_shift_meV": -25, "shift_at_300_K_meV": -90}, "frohlich_coupling": {"hole": 0.59, "electron": 0.28}, "frohlich_binding_meV": {"hole": 15, "electron": 7}, "frohlich_mass_m_e": {"hole": 0.46, "electron": 0.12}, "mean_electronic_permittivity": 7.1, "mean_static_permittivity": 9.5, "mean_polar_phonon_meV": 26, "mean_phonon_meV": 16, "rms_displacement_along_one_axis_pm": {"Se": {"0 K": 4.5, "300 K": 12.0}, "In": {"0 K": 4.3, "300 K": 12.5}}}, "measured": ["Measured: electronic permittivity 6.7 (β, in the basal plane, 298 K, Lorentz oscillator reflectance fit).", "Measured on InSe (phase not stated): static permittivity 10.6."], "structure": {"cell": {"a": 4.017, "c": 16.931}, "sites": [["In", "4f", "1/3", "2/3", 0.1677], ["Se", "4f", "1/3", "2/3", 0.5928]], "relaxed_in": "r²SCAN+rVV10", "starting_structure": "a calculated one from the Materials Project"}, "ground_state": {"method": "r²SCAN+rVV10", "program": "our DFT code", "energy_above_hull_meV_per_atom": 0, "band_gap_eV": 0.85, "magnetic_order": "none"}, "notes_on_the_results": {"notes": ["The expansion changes the volume by +0.42% at 0 K and +1.76% at 300 K, by which temperature it has changed a by +0.26% and c by +1.23%.", "That would move the gap by −12 meV at 0 K and +26 meV at 300 K, with a slope of +0.108 meV/K.", "With that expansion the gap's shifts at 0 and 300 K would be −58 and −102 meV, with a slope of −0.240 meV/K. Those totals are too unsure to be among the values, and the shifts at a fixed lattice aren't those of a real crystal.", "Halving that mesh moves the shifts at 0 and 300 K by 9 and 8 meV, and the slope by 0.00 meV/K.", "In a first supercell, of 72 atoms, a phonon branch came out imaginary or nearly so between the calculated wave vectors, so the run was repeated in one of 128 atoms, whose result this is.", "In the first supercell the gap's shifts at a fixed lattice, at 0 and 300 K, were −46 and −136 meV, with a slope of −0.375 meV/K, and may be far off.", "In VASP's runs for the vibrations, the gap between the wave vectors of the ground state's edges is 0.87 eV before any shift.", "The modes that slide and bend the layers are therefore rough, and so is the slope, which they feed.", "The remaining notes are on the crystal's structure and ground state.", "At its size, the gap in r²SCAN+rVV10 is typically 20 to 40% too narrow, by our tests, and can be under half the real one."]}, "run_times": {"this_property": ["Our DFT code, r²SCAN single point (8 atoms, 128 k-points): 9 s on 4 vCPUs (AMD EPYC).", "Our DFT code, r²SCAN DFPT permittivity and Born charges with their ground state (8 atoms, 128 k-points, 128-point k-mesh for the density and further k-points of its own for the field's response): 72 s on 4 vCPUs (Intel Xeon 6975P-C).", "The learned potential PET-OMAD, relaxation, and quasi-harmonic phonons in supercells (8-atom unit cell): 95 s on 4 vCPUs (Intel Xeon).", "Our DFT code, r²SCAN+rVV10 single point, 4 runs (8 atoms, 243 k-points): 6 to 7 s each on 4 vCPUs (AMD EPYC), summing to 25 s.", "Our DFT code, r²SCAN+rVV10 single point with band energies, 4 runs (8 atoms, 128 k-points, bands at 26 k-points): 8 to 11 s each on 4 vCPUs (AMD EPYC), summing to 38 s."]}}